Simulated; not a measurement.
{"material": "amorphous SiO₂/largely crystalline HfO₂ with an oxide layer of 75% Li and 25% Ca", "family": "dipole layers between amorphous silica and largely crystalline hafnia", "design": {"dopant": "Li", "codopant": "Ca", "share": 25}, "added_cations_1e14_per_cm2": {"Ca": 1.81, "Li": 5.44}, "method": "Learned potentials made this structure. NEP89 quenched the two films, and PET-MAD relaxed them, and then, with every mass set to 25 u, melted the middle of the stack at 5000 K, held it at 3200 K for 4.5 ps, cooled it to 1400 K in 9 ps and then to 100 K, and relaxed it. r²SCAN at 500 eV (PAW, Γ point, dipole correction) then relaxed it for up to 12 steps, towards 0.12 eV/Å. Atoms tagged 0 stayed where the potentials put them, and those tagged 2 moved as one body. The undoped stacks' and crystalline oxides' values were calculated beforehand in the DFT code, with the same PAW files. A threshold shift is the vacuum step of a blank, which is the same stack with a layer of HfO₂, less this stack's.", "check_against_measurements": "This method missed its check: for six elements, differences between mean shifts were 0.32 V off, where 0.25 was allowed and predicting no change gives 0.44. That supports a large change's direction, and not its size. The other quantities are unchecked. No measured shift was compared for Ca. No measured shift was compared for Li.", "limits": "There is no silicon channel, gate metal or fixed charge, and the layer was put at the interface by hand. The potentials have no explicit long-range electrostatics. PET-MAD's energies favour large dipoles more than r²SCAN's do, so it probably exaggerates differences between layers. The slab's free faces can set its gap. The melt's height is fixed by an assumed volume for each oxide, which the added thickness mostly repeats.", "note": "This is one small glass. Its step scatters from glass to glass by 0.6 to 1.2 V, depending on the layer, so only the mean of many is a prediction. A state's shares are as the DFT code divides it among the atoms, and another division would give other shares.", "zero_of_the_shifts": "The blank only adds HfO₂ to HfO₂, which should shift nothing, yet its vacuum step lies 0.26 ± 0.05 V from that of the stack with no layer, for an unknown cause. So the zero of these shifts is unsure by about that much, and those from the blank were mostly more negative than the measured ones.", "threshold_shift_of_all_cells_V": {"mean": -0.872, "standard_error": 0.086, "cells": 127, "mean_from_the_stack_with_no_layer": -0.613}, "r2SCAN": {"vacuum_step_hafnia_less_silica_eV": -0.575, "slab_gap_eV": 4.204, "highest_filled_state_shares": {"O": 0.94, "Si": 0.03, "Hf": 0.02, "Li": 0.01, "Ca": 0.0}, "lowest_empty_state_shares": {"O": 0.39, "Si": 0.0, "Hf": 0.61, "Li": 0.0, "Ca": 0.0}, "threshold_shift_V": -0.401, "largest_force_left_eV_per_angstrom": 0.077, "dopants": {"Ca": {"effective_coordination_number": 4.43, "oxygen_bond_angstrom": 2.303, "share_of_its_oxygens_on_Si": 0.67, "share_of_its_oxygens_on_Hf": 0.78}, "Li": {"effective_coordination_number": 3.37, "oxygen_bond_angstrom": 2.0, "share_of_its_oxygens_on_Si": 0.72, "share_of_its_oxygens_on_Hf": 0.5}}, "Si_O_Si_bridges": 38, "oxygens_on_one_Si": 20, "O_O_bonds": 0}, "structure_from_the_learned_potentials": {"cell_angstrom": [10.5, 10.5, 28.0], "elements": "O O O O O O Si O Si Si Si O O O O O Si Si Si O O O O O O Si Si Si O O O Si O O O O Si O O O O Si O O O O Si Si O O Si Si O O Si O O O O O Si Si Si Si O O O Si O O O Si O O Hf O O Hf O Hf O O O Hf O Hf O O O O Hf O Hf Hf Hf Hf O O O O O O Hf O O O Hf O Hf O O O O Hf O O Hf Hf O O O Hf O O Hf O Hf O O O Hf Hf O O O Hf Hf O O O O Hf O O O Li Li Li Ca O O O Li Li O Ca Li", "tags": "1011100110110100010100100110001000010111100100001000111100111110010101012111221222212211122121112112112221111211222212122112211221112212211122211111111111111", "positions_angstrom": [[7.824, 2.69, 9.729], [5.072, 6.774, 6.529], [5.221, 6.614, 10.185], [7.635, 4.608, 11.254], [1.668, 5.706, 12.796], [7.881, 7.636, 6.192], [1.552, 8.604, 6.534], [6.047, 8.843, 11.061], [4.976, 5.189, 9.398], [4.148, 9.952, 6.367], [9.274, 3.894, 15.349], [4.488, 4.082, 10.449], [2.979, 3.093, 6.436], [0.389, 3.675, 11.775], [3.766, 5.393, 8.259], [9.77, 1.144, 8.624], [4.413, 2.364, 6.668], [4.914, 10.264, 15.353], [8.202, 1.289, 9.027], [6.512, 4.818, 8.877], [1.189, 4.68, 8.018], [5.832, 3.13, 6.36], [9.278, 1.634, 11.641], [2.469, 7.542, 7.399], [9.342, 5.638, 5.471], [0.546, 5.3, 11.741], [10.358, 2.393, 12.672], [9.357, 4.074, 5.917], [6.7, 7.83, 8.383], [0.802, 9.751, 7.398], [9.649, 6.016, 12.278], [0.252, 5.694, 8.879], [4.373, 0.968, 5.819], [9.897, 6.681, 7.879], [2.63, 5.498, 5.936], [7.888, 7.08, 10.531], [3.447, 0.871, 8.821], [9.643, 2.979, 13.998], [0.304, 10.149, 10.157], [5.73, 2.082, 11.843], [7.16, 6.639, 12.999], [7.42, 2.819, 6.64], [1.883, 1.278, 8.638], [0.96, 6.011, 10.295], [0.444, 3.66, 5.83], [4.423, 2.023, 8.256], [1.805, 4.212, 6.561], [0.62, 0.262, 8.637], [4.001, 9.098, 16.195], [3.784, 10.035, 7.959], [9.432, 7.019, 6.338], [6.34, 7.835, 6.806], [3.322, 3.112, 12.612], [9.42, 4.858, 9.472], [6.462, 7.733, 10.002], [4.672, 4.682, 15.5], [8.34, 2.939, 5.231], [7.462, 1.465, 7.573], [5.919, 6.206, 18.423], [3.771, 0.57, 10.342], [4.799, 3.352, 11.898], [8.084, 6.086, 11.803], [3.397, 4.78, 16.546], [3.541, 6.37, 6.984], [8.438, 3.956, 7.316], [2.262, 4.425, 15.438], [2.795, 9.296, 5.662], [7.904, 4.313, 9.619], [5.598, 9.187, 6.242], [8.052, 0.08, 10.084], [0.24, 7.899, 5.795], [9.461, 0.081, 11.037], [7.813, 3.077, 20.75], [3.562, 3.732, 17.765], [5.065, 2.256, 17.738], [0.971, 9.316, 17.866], [7.812, 10.078, 20.751], [3.974, 1.324, 21.248], [6.505, 3.62, 17.61], [1.308, 6.572, 22.343], [7.856, 1.326, 22.708], [10.34, 6.574, 20.949], [10.34, 3.074, 20.951], [7.829, 6.58, 18.636], [2.603, 4.823, 22.719], [1.309, 3.072, 22.343], [6.122, 7.126, 15.718], [9.248, 2.866, 16.686], [8.789, 8.333, 19.224], [7.856, 4.825, 22.706], [6.563, 3.072, 22.337], [1.136, 8.003, 15.042], [9.226, 4.824, 21.235], [10.474, 0.508, 17.252], [3.195, 4.83, 13.728], [7.688, 10.074, 18.695], [0.162, 1.323, 22.764], [8.696, 7.037, 16.926], [7.732, 4.39, 15.002], [5.416, 1.322, 22.769], [3.983, 6.793, 13.705], [1.564, 1.307, 18.11], [1.309, 10.072, 22.343], [0.162, 4.824, 22.765], [2.562, 6.576, 20.762], [8.844, 4.834, 19.039], [8.136, 2.984, 18.421], [8.67, 10.013, 16.952], [6.253, 5.523, 14.533], [10.339, 10.073, 20.952], [0.354, 0.303, 15.377], [3.944, 1.216, 19.107], [5.087, 10.073, 20.956], [6.563, 6.572, 22.337], [2.603, 1.326, 22.72], [5.416, 8.322, 22.768], [2.967, 8.367, 14.376], [9.226, 1.323, 21.236], [6.435, 9.859, 15.077], [2.561, 3.078, 20.76], [7.814, 6.577, 20.75], [4.823, 7.536, 17.519], [0.821, 1.15, 12.937], [2.604, 8.325, 22.717], [3.975, 8.323, 21.246], [4.075, 10.132, 13.968], [7.73, 8.502, 15.881], [5.416, 4.823, 22.768], [7.855, 8.324, 22.705], [6.495, 8.758, 17.795], [2.591, 10.139, 18.692], [0.159, 9.587, 13.87], [0.162, 8.322, 22.765], [5.087, 3.073, 20.956], [9.053, 8.395, 14.435], [6.563, 10.072, 22.338], [9.227, 8.323, 21.235], [9.306, 9.575, 12.246], [6.666, 1.308, 18.576], [3.84, 8.519, 19.007], [5.087, 6.572, 20.954], [3.974, 4.822, 21.247], [2.561, 10.079, 20.761], [3.186, 6.33, 17.02], [9.206, 1.198, 18.998], [4.979, 7.348, 12.062], [7.512, 2.549, 11.711], [2.297, 2.795, 18.878], [0.507, 6.912, 16.897], [5.242, 4.593, 12.922], [4.749, 1.165, 16.143], [10.171, 5.196, 15.515], [5.552, 0.251, 10.957], [10.114, 6.582, 14.227], [1.904, 9.178, 12.925], [2.914, 0.749, 12.354], [7.627, 8.742, 12.681]]}, "structure_after_r2SCAN": {"cell_angstrom": [10.5, 10.5, 28.0], "elements": "O O O O O O Si O Si Si Si O O O O O Si Si Si O O O O O O Si Si Si O O O Si O O O O Si O O O O Si O O O O Si Si O O Si Si O O Si O O O O O Si Si Si Si O O O Si O O O Si O O Hf O O Hf O Hf O O O Hf O Hf O O O O Hf O Hf Hf Hf Hf O O O O O O Hf O O O Hf O Hf O O O O Hf O O Hf Hf O O O Hf O O Hf O Hf O O O Hf Hf O O O Hf Hf O O O O Hf O O O Li Li Li Ca O O O Li Li O Ca Li", "tags": "1011100110110100010100100110001000010111100100001000111100111110010101012111221222212211122121112112112221111211222212122112211221112212211122211111111111111", "positions_angstrom": [[7.823, 2.687, 9.734], [5.072, 6.774, 6.529], [5.249, 6.591, 10.188], [7.673, 4.631, 11.26], [1.76, 5.691, 12.77], [7.881, 7.636, 6.192], [1.552, 8.604, 6.534], [6.029, 8.842, 11.033], [4.98, 5.178, 9.399], [4.148, 9.952, 6.367], [9.334, 3.799, 15.174], [4.468, 4.069, 10.438], [2.979, 3.093, 6.436], [0.456, 3.672, 11.752], [3.766, 5.393, 8.259], [9.77, 1.144, 8.624], [4.413, 2.364, 6.668], [5.336, 10.175, 15.279], [8.202, 1.289, 9.027], [6.515, 4.795, 8.877], [1.189, 4.68, 8.018], [5.832, 3.13, 6.36], [9.372, 1.619, 11.525], [2.469, 7.542, 7.399], [9.342, 5.638, 5.471], [0.622, 5.293, 11.721], [10.437, 2.339, 12.571], [9.357, 4.074, 5.917], [6.7, 7.83, 8.383], [0.802, 9.751, 7.398], [9.721, 6.028, 12.215], [0.252, 5.694, 8.879], [4.373, 0.968, 5.819], [9.897, 6.681, 7.879], [2.63, 5.498, 5.936], [7.916, 7.084, 10.48], [3.447, 0.871, 8.821], [9.628, 2.794, 13.886], [0.296, 10.076, 10.11], [5.757, 2.13, 11.871], [7.254, 6.678, 12.98], [7.42, 2.819, 6.64], [1.883, 1.278, 8.638], [0.999, 6.007, 10.271], [0.444, 3.66, 5.83], [4.423, 2.023, 8.256], [1.805, 4.212, 6.561], [0.62, 0.262, 8.637], [4.411, 9.049, 16.176], [3.784, 10.035, 7.959], [9.432, 7.019, 6.338], [6.34, 7.835, 6.806], [3.382, 3.156, 12.697], [9.43, 4.844, 9.461], [6.471, 7.73, 9.998], [4.839, 4.551, 15.416], [8.34, 2.939, 5.231], [7.462, 1.465, 7.573], [6.45, 6.255, 18.477], [3.794, 0.592, 10.341], [4.823, 3.405, 11.907], [8.151, 6.123, 11.763], [3.732, 4.726, 16.613], [3.541, 6.37, 6.984], [8.438, 3.956, 7.316], [2.414, 4.667, 15.631], [2.795, 9.296, 5.662], [7.91, 4.31, 9.632], [5.598, 9.187, 6.242], [8.056, 0.059, 10.07], [0.24, 7.899, 5.795], [9.48, 0.041, 11.009], [8.277, 2.974, 20.768], [3.915, 3.571, 17.718], [5.502, 2.16, 17.736], [1.489, 9.153, 17.893], [8.277, 9.975, 20.768], [4.439, 1.22, 21.265], [6.851, 3.61, 17.774], [1.773, 6.469, 22.36], [8.321, 1.222, 22.725], [10.805, 6.471, 20.966], [10.804, 2.971, 20.968], [8.364, 6.447, 18.665], [3.068, 4.72, 22.736], [1.774, 2.969, 22.361], [6.458, 7.012, 15.764], [9.392, 2.93, 16.579], [9.203, 8.244, 19.217], [8.32, 4.722, 22.723], [7.028, 2.969, 22.355], [1.415, 7.918, 15.034], [9.691, 4.72, 21.253], [10.962, 0.234, 17.287], [3.27, 4.888, 13.787], [8.127, 10.002, 18.7], [0.627, 1.22, 22.781], [9.104, 6.9, 16.89], [7.79, 4.284, 14.851], [5.881, 1.219, 22.786], [4.136, 6.804, 13.794], [1.982, 1.169, 18.127], [1.774, 9.969, 22.361], [0.627, 4.721, 22.782], [3.027, 6.473, 20.779], [9.355, 4.705, 19.048], [8.537, 2.89, 18.414], [9.091, 9.891, 16.929], [6.38, 5.516, 14.475], [10.803, 9.97, 20.97], [0.801, 0.191, 15.376], [4.389, 1.128, 19.099], [5.552, 9.97, 20.973], [7.028, 6.469, 22.354], [3.068, 1.223, 22.737], [5.88, 8.219, 22.786], [3.204, 8.427, 14.444], [9.691, 1.22, 21.253], [6.792, 9.623, 14.839], [3.026, 2.974, 20.778], [8.278, 6.474, 20.768], [5.282, 7.491, 17.553], [0.93, 1.122, 12.858], [3.068, 8.222, 22.735], [4.44, 8.22, 21.263], [4.353, 10.179, 13.983], [8.102, 8.393, 15.926], [5.881, 4.72, 22.786], [8.32, 8.221, 22.722], [6.856, 8.85, 17.694], [3.072, 10.025, 18.725], [0.393, 9.586, 13.826], [0.626, 8.219, 22.783], [5.552, 2.97, 20.973], [9.338, 8.326, 14.405], [7.028, 9.969, 22.355], [9.691, 8.22, 21.252], [9.385, 9.615, 12.286], [7.111, 1.242, 18.573], [4.326, 8.444, 19.059], [5.552, 6.469, 20.971], [4.439, 4.719, 21.264], [3.026, 9.976, 20.779], [3.691, 6.234, 17.196], [9.657, 1.083, 18.95], [5.102, 7.311, 12.097], [7.566, 2.567, 11.793], [2.745, 2.629, 18.916], [0.882, 6.388, 16.592], [5.265, 4.698, 12.849], [5.364, 1.064, 16.112], [10.279, 5.076, 15.139], [5.59, 0.23, 10.94], [10.186, 6.596, 14.075], [2.148, 9.214, 12.949], [3.097, 0.795, 12.424], [7.739, 8.881, 13.054]]}, "run_times": ["melt and quench of 2 cells with the learned potential PET-MAD, 64 runs (157 atoms): 1,968 to 5,883 s each on 4 vCPUs (AMD EPYC, Intel Xeon).", "r²SCAN relaxation, 127 runs (157 atoms): 94 to 970 s each on 16 vCPUs (AMD EPYC, Intel Xeon).", "HSE06 single point, 4 runs (157 atoms): 369 to 795 s each on 16 vCPUs (AMD EPYC, Intel Xeon)."]}